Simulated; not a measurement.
{"formula": "KFeSiO4", "space_group": "P6_3", "property": "refractive index and optical absorption", "method": {"name": "r²SCAN+U by independent particles, moved to HSE06's gap, without excitons, local fields, phonons or spin–orbit coupling", "program": "dft", "known_error": "We have no test on magnets, and in our tests on 54 other crystals with direct gaps over 1.2 eV, it missed the refractive index measured below the gap by 3% on average."}, "notes": ["In a magnet one shift for all transitions is crude, and those within an ion's own shell, which colour many such crystals, are missing.", "The onsets share the error of HSE06's gap. In our tests on 44 magnetic insulators of 3d metals, HSE06 missed the measured gap, mostly an edge of absorption, by 0.7 eV on average, and was usually too wide.", "Coordinates of k are in the reciprocal axes of the conventional cell.", "The remaining notes are on the crystal's structure and ground state.", "In our tests on oxides, the gap in r²SCAN with a U missed measured ones by 0.5 eV on average, and was about as often too wide as too narrow.", "r²SCAN+U can choose the wrong magnetic order, or give one to a crystal that really has none."], "structure": {"cell": {"a": 5.246, "c": 9.024}, "sites": [["K", "2a", 0, 0, 0], ["Fe", "2b", "1/3", "2/3", 0.1952], ["Si", "2b", "1/3", "2/3", 0.81], ["O", "2b", "1/3", "2/3", 0.9897], ["O", "6c", 0.0302, 0.6488, 0.7532]], "relaxed_in": "r²SCAN+U (U = 2.5 eV on Fe)", "starting_structure": "a calculated one from the Open Quantum Materials Database"}, "values": {"refractive_index_at_long_wavelengths": 1.65, "electronic_permittivity": 2.73, "refractive_index_at_589_nm": 1.68, "refractive_index_at_589_nm_by_polarisation": {"across c": 1.68, "along c": 1.69}, "birefringence_at_long_wavelengths": 0.004, "birefringence_at_589_nm": 0.009, "abbe_number": 29, "onset_of_direct_absorption_at_1_per_μm_eV": 4.63, "onset_above_band_gap_eV": 0.01, "onset_of_direct_absorption_at_10_per_μm_eV": 4.75, "direct_absorption_at_589_nm_per_μm": 0, "efficiency_of_an_ideal_solar_cell_0.5_μm_thick_by_direct_absorption_percent": 0.0}, "ground_state": {"method": "r²SCAN+U", "program": "dft", "energy_above_hull_meV_per_atom": 0, "magnetic_order": "antiferromagnetic"}, "notes_on_the_results": {"notes": ["Every transition is moved up by 1.18 eV, which makes the least direct gap 4.63 eV, as in HSE06. That is also its band gap, to within 0.02 eV.", "The transition across r²SCAN+U's least direct gap, at a point near k = (0.33, 0.32, 0.27), is weak: its Kane energy 2|p|²/m is 0.02 eV, as a mean over polarisations (0.03 across c and 0.00 along c). No transition at that point up to 3.0 eV higher has a mean Kane energy of 1 eV.", "The polarisations' onsets lie close together: their spread, from where one reaches 1 per μm to where all do, is 0.01 eV.", "Up to 12 eV, the mean ε₂, smoothed by 0.1 eV, has peaks of 1.9 at 4.9 eV, 2.2 at 6.3 eV and 1.9 at 9.4 eV."]}, "run_times": {"this_property": ["HSE06 single point with band energies (14 atoms, 32 k-points, bands at 5 k-points, spin-polarised): 57 s on 16 vCPUs (Intel Xeon).", "r²SCAN+U single point with independent-particle optics (14 atoms, 196 k-points, 109 bands, k·p interpolation between the k-points, spin-polarised): 32 s on 16 vCPUs (AMD EPYC).", "r²SCAN+U single point with independent-particle optics (14 atoms, 196 k-points, 1 k-point for the optics, 34 empty bands, spin-polarised): 26 s on 16 vCPUs (Intel Xeon).", "Together these used 31 vCPU-minutes."]}}